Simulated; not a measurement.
{"formula": "VCuZn2", "space_group": "P4/mmm", "property": "electric field gradients and quadrupole couplings", "method": {"name": "r²SCAN", "program": "dft", "known_error": "In our tests on 74 crystals, none a known magnet or with a U, 83 quadrupole couplings lay typically 10% from the measured ones, but small ones can be far off, and in four salts with nearly degenerate d orbitals Fe's Mössbauer splittings were mostly 1.6 to 3 times too large."}, "notes": ["The gradients are for atoms at rest. Vzz is the tensor's principal value of largest size. A coupling is the size of eQVzz/h, for the isotope's tabulated quadrupole moment Q (Stone, IAEA, INDC(NDS)-0833, 2021).", "The gradients are those of the magnetic state, whose order, uneven filling of the orbitals or slight distortion can give a site a gradient or an asymmetry that the structure's symmetry forbids. Where it makes a site's atoms differ, the largest is given. An NQR line leaves out the hyperfine field of that order, which would split it."], "caution": "Some of these results are doubtful; see the notes after them.", "structure": {"cell": {"a": 2.7, "c": 7.229}, "sites": [["V", "1a", 0, 0, 0], ["Cu", "1b", 0, 0, 0.5], ["Zn", "2h", 0.5, 0.5, 0.2669]], "relaxed_in": "r²SCAN", "starting_structure": "a calculated one from the Alexandria database"}, "values": {"sites": {"V": {"Vzz_1e21_V_per_m2": 1.07, "asymmetry": 0.0, "isotope": "51V", "quadrupole_coupling_size_MHz": 1.35, "highest_NQR_line_MHz": 0.289}, "Cu": {"Vzz_1e21_V_per_m2": 2.42, "asymmetry": 0.0, "Vzz_axis": "along c", "isotope": "63Cu", "quadrupole_coupling_size_MHz": 12.9, "highest_NQR_line_MHz": 6.43}, "Zn": {"Vzz_1e21_V_per_m2": -1.81, "asymmetry": 0.0, "isotope": "67Zn", "quadrupole_coupling_size_MHz": 5.35, "highest_NQR_line_MHz": 1.6}}}, "ground_state": {"method": "r²SCAN", "program": "dft", "energy_above_hull_meV_per_atom": 0, "magnetic_order": "antiferromagnetic"}, "notes_on_the_results": {"notes": ["By Löwdin's projections, Cu's d orbitals hold 9.82 electrons, and dxy + dx²−y² − (dxz + dyz)/2 − dz² is +0.01, with z along the axis of Vzz. These counts move charge from anions to cations, so they compare only between sites with like neighbours, and to about 0.03 electron. A positive imbalance makes Vzz more positive, but uneven p orbitals, which aren't counted, often outweigh it.", "At V and Zn, a coarser mesh of k-points may change the gradient by up to a quarter, or by 0.04 × 10²¹ V/m² where it is small.", "The remaining notes are on the crystal's structure and ground state.", "Only some starts reach its moments, and DFT often gives such a metal moments that the real one lacks, so this one's may not be real."]}, "run_times": {"this_property": ["r²SCAN single point with electric field gradients, 2 runs (8 atoms, spin-polarised): 20 s (1,728 k-points) and 32 s (3,888 k-points) on 16 vCPUs (AMD EPYC).", "r²SCAN single point (8 atoms, 972 k-points, spin-polarised): 38 s on 4 vCPUs (AMD EPYC).", "Together these used 16 vCPU-minutes."]}}